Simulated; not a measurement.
{"formula": "Eu3GaO6", "space_group": "Cmc2_1", "property": "dielectric response", "method": {"name": "r²SCAN finite displacements for the vibrations and the Born charges, by forces and Berry phases, and HSE06 perturbation theory for the electronic permittivity, at 0 K, in its magnetic order", "program": "dft", "known_error": "In our tests of this method on magnetic insulators in which HSE06 gave a value, most of them with a U, the electronic permittivity was typically 5% from the measured one (12 crystals, whose mean errors reached 10%), and the static one typically 7% (15, many measured at room temperature, whose mean errors reached 21%)."}, "notes": ["Perturbation theory here doesn't take r²SCAN with spin, so the electronic permittivity is HSE06's, on the same structure. In our tests HSE06's electronic permittivity was 5% below the measured one in MnO, but 20 and 51% above it in two compounds of Eu.", "The indices and the reflectance, at normal incidence, hold well below the gap and above the vibrations, and the polarisability is by Clausius and Mossotti's relation. A single permittivity is a mean over directions, and the single index and the reflectance follow from the mean electronic permittivity. The principal indices are listed lowest first, and the birefringence is their spread.", "Tensors have x along a and y in the plane of a and b, and a Born tensor is that of the atom at its site's listed position, with a row for each direction of the field. An element's sites are numbered in the structure's order.", "The listed frequencies are harmonic, at Γ and transverse, with each degenerate set given once. Stability away from Γ wasn't calculated.", "The static permittivity is for a cell that keeps its shape, so it leaves out any part from a piezoelectric strain.", "The remaining notes are on the crystal's structure and ground state.", "r²SCAN puts Eu's filled 4f levels too high, which narrows the gap of a compound of divalent Eu or closes it, and its volume can be 5% too small. It also binds trivalent Eu too weakly, by about 0.6 eV for each Eu atom beyond its usual error, in our test against measurement.", "Beside the open 4f shell of trivalent Ce, Eu or Yb, the gap in r²SCAN usually opens at the 4f levels, and was 4 to 8 times too narrow in our tests on five oxides.", "r²SCAN can choose the wrong magnetic order, or give one to a crystal that really has none."], "caution": "Some of these results are doubtful; see the notes after them.", "values": {"static_permittivity": 13.7, "electronic_permittivity": 3.92, "ionic_permittivity": 9.74, "refractive_index": 1.98, "principal_refractive_indices": [1.965, 1.974, 1.997], "birefringence": 0.033, "reflectance_below_the_gap": 0.108, "electronic_polarisability_Å3_per_formula_unit": 16.6, "static_permittivity_tensor": [[15.2, 0, 0], [0, 13.3, 0], [0, 0, 12.5]], "electronic_permittivity_tensor": [[3.9, 0, 0], [0, 3.86, 0], [0, 0, 3.99]], "born_charges_e": [{"site": "Eu1", "mean": 3.62, "tensor": [[3.58, 0, 0], [0, 3.68, -0.15], [0, -0.38, 3.6]]}, {"site": "Eu2", "mean": 3.82, "tensor": [[4.01, 0.47, 0.28], [0.34, 3.74, 0.07], [0.33, -0.13, 3.71]]}, {"site": "Ga", "mean": 2.69, "tensor": [[2.31, 0, 0], [0, 2.68, -0.23], [0, -0.14, 3.09]]}, {"site": "O1", "mean": -2.32, "tensor": [[-2.37, 0, 0], [0, -2.02, -0.03], [0, 0.07, -2.57]]}, {"site": "O2", "mean": -2.25, "tensor": [[-2.4, 0, 0], [0, -2.38, 0.12], [0, 0.28, -1.96]]}, {"site": "O3", "mean": -2.29, "tensor": [[-2.14, 0.18, 0.04], [0.34, -2.61, -0.28], [0.29, -0.13, -2.14]]}, {"site": "O4", "mean": -2.4, "tensor": [[-2.43, -0.06, -0.15], [-0.12, -2.11, -0.13], [-0.11, -0.26, -2.66]]}], "infrared_active_frequencies_cm-1": [100, 108, 111, 117, 120, 126, 134, 152, 153, 176, 177, 181, 188, 199, 215, 229, 235, 238, 286, 289, 303, 308, 313, 318, 320, 329, 334, 337, 367, 372, 383, 384, 400, 444, 475, 500, 534, 550, 557, 560, 610, 617, 633, 649], "permittivity_that_each_adds": [0.06, 0.01, 0.13, 0.01, 0.0, 0.01, 0.01, 0.02, 1.06, 0.55, 0.45, 0.2, 0.16, 0.19, 0.01, 0.1, 0.01, 0.0, 0.26, 0.92, 0.94, 1.07, 0.95, 0.35, 0.0, 0.05, 0.2, 0.93, 0.07, 0.19, 0.37, 0.0, 0.08, 0.0, 0.0, 0.01, 0.0, 0.11, 0.14, 0.0, 0.11, 0.0, 0.0, 0.0], "other_optical_frequencies_cm-1": [72, 115, 132, 137, 162, 229, 264, 319, 330, 356, 390, 506, 559], "highest_polar_longitudinal_frequency_cm-1": 670}, "structure": {"cell": {"a": 9.028, "b": 11.371, "c": 5.489}, "sites": [["Eu", "4a", 0, 0.1053, 0], ["Eu", "8b", 0.1928, 0.3939, 0.0399], ["Ga", "4a", 0, 0.308, 0.5778], ["O", "4a", 0, 0.2859, 0.247], ["O", "4a", 0, 0.4581, 0.7134], ["O", "8b", 0.1542, 0.237, 0.7517], ["O", "8b", 0.1597, 0.0156, 0.2725]], "relaxed_in": "r²SCAN", "starting_structure": "a measured one from the Crystallography Open Database"}, "ground_state": {"method": "r²SCAN", "program": "dft", "energy_above_hull_meV_per_atom": 0, "magnetic_order": "ferromagnetic"}, "notes_on_the_results": {"notes": ["Of the 9.74 that the ions add to the mean permittivity, 1.07 comes from the vibration at 308 cm⁻¹ (kinetic energy 88% O), 1.06 from that at 153 cm⁻¹ (42% Ga, 38% Eu and 20% O) and 0.95 from that at 313 cm⁻¹ (88% O). The lowest vibration that adds 0.1 or more is at 111 cm⁻¹ (94% Eu), and adds 0.13. The polar vibrations' mean frequency, weighted by what each adds and taken over inverse squares, is 236 cm⁻¹.", "The lowest optical vibration's kinetic energy is 82% Eu and 12% Ga, and the highest one's 97% O.", "Where the gap without exact exchange is narrow or closed, as it is here, HSE06's electronic permittivity can be far off.", "For comparison, the crystal was relaxed again and calculated wholly in PBEsol, with a U of 8.8 eV on Eu. Its volume there is 1.5% smaller. Its gap on the k-mesh is then 2.80 eV. That gives a mean electronic permittivity of 4.40 and a static one of 14.8, with the lowest vibration at 72 cm⁻¹. That relaxation, and any run in PBEsol with phonons or Berry phases, count in this record's times, but not in its values.", "The remaining notes are on the crystal's structure and ground state.", "Its Eu has a moment of about 6 μB, which marks it as trivalent, or nearly so. The real trivalent ion has no moment in its ground state, since its orbital moment, which is left out here, cancels its spin. r²SCAN also puts its one empty majority-spin 4f level at or just above the Fermi level, which closes any real gap or makes it far too narrow."]}, "run_times": {"this_property": ["r²SCAN finite-difference Γ-point phonons with their ground state (20 atoms, 128 k-points, spin-polarised): 21 min on 16 vCPUs (AMD EPYC).", "r²SCAN single point with Berry-phase polarisation, 35 runs (20 atoms, 175 k-points, spin-polarised): 35 s to 2.3 min each on 16 vCPUs, summing to 41 min.", "HSE06 single point (20 atoms, 32 k-points, spin-polarised): 75 s on 16 vCPUs (AMD EPYC).", "HSE06 DFPT permittivity and Born charges with their ground state (20 atoms, 32 k-points, further k-points of its own for the field's response, spin-polarised): 23 min on 32 vCPUs (Intel Xeon).", "PBEsol+U single point, 4 runs (20 atoms, spin-polarised): from 15 s (24 k-points, light settings) to 27 s (48 k-points) on 4 vCPUs (AMD EPYC), summing to 85 s.", "PBEsol+U single point (20 atoms, 175 k-points, spin-polarised): 34 s on 16 vCPUs (AMD EPYC).", "PBEsol+U search for the lowest filling of the orbitals, 2 runs (20 atoms, 8 k-points, spin-polarised, light settings): 22 s to 1.8 min each on 4 vCPUs (AMD EPYC).", "PBEsol+U relaxation (20 atoms, 48 k-points, spin-polarised, 6 steps): 30 s on 16 vCPUs (AMD EPYC).", "PBEsol+U single point with band energies, 2 runs (20 atoms, 175 k-points, spin-polarised): 31 s (bands at 27 k-points) and 47 s (bands at 58 k-points) on 16 vCPUs (AMD EPYC).", "PBEsol+U DFPT Γ-point phonons, permittivity and Born charges with their ground state (20 atoms, 54 k-points, 96-point k-mesh for the field's response in a reduced basis, spin-polarised): 35 min on 16 vCPUs (AMD EPYC).", "Together these used 39 vCPU-hours."]}}